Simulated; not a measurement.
{"material": "amorphous Ta₀.₉Sr₀.₁O₂.₃₅ on GaN", "family": "amorphous insulators on GaN and silicon carbide", "design": {"channel": "GaN", "host": "Ta", "guest": "Sr", "share": 0.1, "nitrogen": 0}, "what": "one cell of amorphous Ta₀.₉Sr₀.₁O₂.₃₅", "formula": "Sr3Ta26O68", "method": "Quenched from the melt with the learned potential PET-MAD, which also gave the vibrations, and relaxed with its cell in r²SCAN (our DFT code). The gap with vibrations is from one snapshot, so its difference from the gap at rest is noisy. A gap is at Γ. It passes over one filled level for every 20 anions, and up to as many empty ones that are spread over fewer than ten atoms. The optical permittivity is from r²SCAN in VASP.", "check_against_measurements": {"summary": "Barriers for holes were compared with 18 photoemission values from three groups, mostly of simple oxides on GaN. A change of insulator within one group's values was 0.63 eV off, against 1.03 eV for predicting no change, but among the metal oxides alone it was hardly better than predicting no change. Barriers for electrons failed the same check (1.6 eV off, no better than no change), and oxynitrides, the interface's own dipole and the other properties are unchecked.", "properties": {"barrier for holes": {"bar": "missed, with an error in a change of 0.63 eV, where 0.5 was allowed and predicting no change gives 1.03", "least_change_taken_as_resolved": "0.65 eV"}}, "failed": {"barrier for electrons": "an error in a change of 1.63 eV, against a bar of 0.50 and 1.60 for predicting no change"}}, "known_limit": "Against 12 measured cases on GaN and SiC, ten of this method's conduction edges were within about 0.8 eV, as often high as low. MgO's was about 3 eV too low, and that of an oxide of Al and Ti 1.5 eV too high. So a change in the barrier for electrons between insulators was no better than predicting none.", "caveats": ["By our own rule, a cell is partly crystallised if its cations' strongest Bragg peak is over half a perfect crystal's. Glassy ones have 0.15 to 0.4 of it, and some lie between.", "The hybrid's gaps of these glasses can miss those of real films by about 2 eV either way. Silica's is 9.9 eV against a measured 8.9 (Afanas'ev and Stesmans, 2000), and MgO's barriers on GaN are 2.3 eV for holes and 0.1 for electrons, against a measured 1.2 and 2.8 (Supardan and colleagues, 2019)."], "quench_ps": 13.8, "partly_crystallised": false, "density_g_cm3": 7.108, "optical_permittivity_zz": 4.064, "gap_ev": {"r2scan": 3.955, "hse06": 5.026, "dielectric_dependent_pbe0": 5.755, "dielectric_dependent_pbe0_with_vibrations": 5.654}, "cations": {"Sr": {"anions_around": 6.333, "median_bond_angstrom": 2.578}, "Ta": {"anions_around": 5.731, "median_bond_angstrom": 1.972}}, "largest_force_left_ev_angstrom": 0.048, "structure_from_learned_potential": {"lattice_angstrom": [[11.289, 0.0, 0.0], [0.0, 11.289, 0.0], [0.0, 0.0, 11.289]], "sites_fractional": [["O", 0.0507, 0.6811, 0.0234], ["Ta", 0.1186, 0.1664, 0.394], ["O", 0.4783, 0.0228, 0.5346], ["O", 0.8769, 0.9728, 0.3736], ["Ta", 0.9205, 0.3604, 0.8014], ["O", 0.9767, 0.1673, 0.2773], ["O", 0.4828, 0.6147, 0.2405], ["O", 0.8285, 0.0953, 0.6921], ["O", 0.3384, 0.1455, 0.9361], ["O", 0.5793, 0.7914, 0.1019], ["O", 0.5854, 0.407, 0.1149], ["O", 0.9374, 0.9028, 0.6039], ["O", 0.8717, 0.6791, 0.2611], ["O", 0.3369, 0.143, 0.6967], ["Ta", 0.5429, 0.4614, 0.269], ["Ta", 0.0358, 0.1675, 0.9674], ["O", 0.276, 0.492, 0.6886], ["O", 0.0756, 0.5696, 0.8088], ["Ta", 0.437, 0.7736, 0.2], ["O", 0.6416, 0.7801, 0.8666], ["O", 0.8124, 0.6657, 0.7574], ["O", 0.8104, 0.8855, 0.14], ["Ta", 0.851, 0.036, 0.5338], ["Ta", 0.6982, 0.8576, 0.0049], ["Ta", 0.7422, 0.1149, 0.8345], ["O", 0.1161, 0.3258, 0.3137], ["O", 0.3628, 0.9235, 0.8848], ["O", 0.3445, 0.5477, 0.4614], ["O", 0.1959, 0.9281, 0.6938], ["O", 0.7357, 0.1076, 0.1914], ["O", 0.9818, 0.4155, 0.6586], ["O", 0.6426, 0.515, 0.8079], ["Ta", 0.4959, 0.1594, 0.6336], ["Ta", 0.744, 0.3383, 0.4281], ["O", 0.7022, 0.959, 0.5238], ["O", 0.4529, 0.6779, 0.7648], ["Ta", 0.665, 0.2524, 0.1205], ["O", 0.0756, 0.3002, 0.8495], ["O", 0.113, 0.8364, 0.4651], ["Ta", 0.9354, 0.6576, 0.8662], ["O", 0.8302, 0.3142, 0.1233], ["O", 0.5854, 0.9891, 0.979], ["O", 0.9518, 0.0661, 0.0637], ["O", 0.6704, 0.213, 0.9586], ["O", 0.1373, 0.4747, 0.4883], ["Ta", 0.4426, 0.0506, 0.0323], ["O", 0.2499, 0.4948, 0.24], ["O", 0.664, 0.5055, 0.3698], ["O", 0.0283, 0.7882, 0.801], ["O", 0.2417, 0.5185, 0.9853], ["Ta", 0.2588, 0.4116, 0.3872], ["Ta", 0.8796, 0.0331, 0.2189], ["Ta", 0.9739, 0.3471, 0.2065], ["O", 0.7479, 0.4396, 0.5659], ["O", 0.6471, 0.7473, 0.5927], ["O", 0.532, 0.5336, 0.6138], ["O", 0.3124, 0.7089, 0.103], ["Sr", 0.3012, 0.3542, 0.8571], ["Ta", 0.1596, 0.8595, 0.315], ["O", 0.3891, 0.9382, 0.1372], ["Ta", 0.0735, 0.8177, 0.6379], ["O", 0.0052, 0.6612, 0.5892], ["Ta", 0.271, 0.0295, 0.805], ["Ta", 0.3781, 0.6193, 0.6051], ["O", 0.4228, 0.3731, 0.3397], ["Ta", 0.1108, 0.5361, 0.6433], ["Ta", 0.623, 0.4005, 0.6851], ["O", 0.7887, 0.9747, 0.9031], ["Sr", 0.8165, 0.6373, 0.47], ["Ta", 0.6225, 0.6709, 0.7449], ["Ta", 0.5542, 0.871, 0.5002], ["O", 0.2524, 0.2497, 0.4593], ["O", 0.4227, 0.7728, 0.5471], ["O", 0.7565, 0.31, 0.7564], ["O", 0.8891, 0.4855, 0.8991], ["Ta", 0.1788, 0.5841, 0.1187], ["O", 0.5474, 0.8374, 0.3427], ["O", 0.8392, 0.7316, 0.9961], ["Ta", 0.9451, 0.7583, 0.1474], ["O", 0.8887, 0.2032, 0.8884], ["O", 0.8029, 0.191, 0.4709], ["O", 0.5948, 0.0909, 0.7432], ["O", 0.5068, 0.1691, 0.1262], ["Sr", 0.2634, 0.7167, 0.8742], ["O", 0.5875, 0.2729, 0.5461], ["O", 0.0214, 0.905, 0.2063], ["O", 0.1292, 0.052, 0.8909], ["O", 0.1851, 0.0319, 0.3233], ["O", 0.2161, 0.6941, 0.6455], ["O", 0.3158, 0.8107, 0.3182], ["O", 0.881, 0.3915, 0.3488], ["O", 0.0305, 0.4904, 0.1537], ["O", 0.4932, 0.3099, 0.7432], ["O", 0.6442, 0.296, 0.298], ["O", 0.0835, 0.2665, 0.0882], ["O", 0.0251, 0.1154, 0.5152], ["O", 0.1081, 0.7135, 0.2348]]}, "structure_after_r2scan": {"lattice_angstrom": [[10.831, -0.156, -0.214], [-0.156, 11.373, 0.066], [-0.214, 0.066, 11.492]], "sites_fractional": [["O", 0.052, 0.6834, 0.0216], ["Ta", 0.1311, 0.164, 0.3957], ["O", 0.4629, 0.0228, 0.5446], ["O", 0.8688, 0.9835, 0.3663], ["Ta", 0.9512, 0.3755, 0.8166], ["O", 0.9845, 0.1683, 0.2766], ["O", 0.4929, 0.6102, 0.2333], ["O", 0.8464, 0.0956, 0.6886], ["O", 0.2632, 0.1383, 0.97], ["O", 0.5821, 0.8016, 0.1117], ["O", 0.5823, 0.4041, 0.0976], ["O", 0.9298, 0.8918, 0.5958], ["O", 0.8558, 0.6835, 0.2531], ["O", 0.3336, 0.1443, 0.7171], ["Ta", 0.547, 0.452, 0.2499], ["Ta", 0.0796, 0.1708, 0.9742], ["O", 0.2687, 0.4792, 0.6877], ["O", 0.0503, 0.5396, 0.7996], ["Ta", 0.4485, 0.7702, 0.2119], ["O", 0.6228, 0.7777, 0.8731], ["O", 0.8085, 0.6736, 0.7654], ["O", 0.8152, 0.8919, 0.127], ["Ta", 0.8555, 0.039, 0.5299], ["Ta", 0.6879, 0.8693, 0.9971], ["Ta", 0.7662, 0.134, 0.8254], ["O", 0.1302, 0.3228, 0.3154], ["O", 0.3241, 0.9353, 0.9007], ["O", 0.3718, 0.5236, 0.4775], ["O", 0.1974, 0.9116, 0.6801], ["O", 0.7371, 0.1042, 0.1691], ["O", 0.9934, 0.383, 0.6568], ["O", 0.6482, 0.5101, 0.8101], ["Ta", 0.4892, 0.1669, 0.6314], ["Ta", 0.7456, 0.3374, 0.4235], ["O", 0.6962, 0.9695, 0.5237], ["O", 0.4425, 0.6566, 0.7719], ["Ta", 0.6612, 0.2477, 0.1044], ["O", 0.1085, 0.3152, 0.8668], ["O", 0.1097, 0.82, 0.4652], ["Ta", 0.9342, 0.6479, 0.8808], ["O", 0.8298, 0.3178, 0.1218], ["O", 0.5567, 0.9833, 0.9787], ["O", 0.9891, 0.0688, 0.0674], ["O", 0.6731, 0.2149, 0.9474], ["O", 0.1361, 0.4802, 0.4776], ["Ta", 0.411, 0.0405, 0.0345], ["O", 0.2525, 0.5139, 0.2567], ["O", 0.6653, 0.4972, 0.3634], ["O", 0.0404, 0.7649, 0.7972], ["O", 0.2463, 0.5239, 0.9968], ["Ta", 0.2725, 0.4112, 0.3916], ["Ta", 0.8881, 0.0353, 0.2114], ["Ta", 0.9792, 0.3497, 0.2053], ["O", 0.7571, 0.4407, 0.5589], ["O", 0.643, 0.7675, 0.6104], ["O", 0.5554, 0.5537, 0.6181], ["O", 0.3149, 0.7179, 0.108], ["Sr", 0.3288, 0.3689, 0.8711], ["Ta", 0.163, 0.8564, 0.3228], ["O", 0.3902, 0.9411, 0.1557], ["Ta", 0.0616, 0.7964, 0.6325], ["O", 0.9857, 0.6449, 0.5847], ["Ta", 0.236, 0.026, 0.7892], ["Ta", 0.3754, 0.6144, 0.6166], ["O", 0.4175, 0.3636, 0.3094], ["Ta", 0.1014, 0.5173, 0.6291], ["Ta", 0.6379, 0.4054, 0.6808], ["O", 0.7772, 0.9901, 0.9038], ["Sr", 0.7883, 0.6535, 0.4571], ["Ta", 0.6286, 0.6681, 0.7502], ["Ta", 0.544, 0.8751, 0.5111], ["O", 0.2695, 0.251, 0.47], ["O", 0.4111, 0.7675, 0.5546], ["O", 0.7743, 0.3189, 0.7571], ["O", 0.8819, 0.4874, 0.9181], ["Ta", 0.1829, 0.5888, 0.1266], ["O", 0.5561, 0.8268, 0.3592], ["O", 0.8325, 0.735, 0.9934], ["Ta", 0.9394, 0.7592, 0.1454], ["O", 0.9136, 0.217, 0.8969], ["O", 0.8027, 0.1912, 0.4725], ["O", 0.6048, 0.1096, 0.7353], ["O", 0.4906, 0.174, 0.0998], ["Sr", 0.2646, 0.7191, 0.8817], ["O", 0.5845, 0.2773, 0.5411], ["O", 0.0209, 0.9046, 0.2146], ["O", 0.0816, 0.0638, 0.8323], ["O", 0.1968, 0.0283, 0.3351], ["O", 0.2084, 0.6779, 0.6442], ["O", 0.3219, 0.8025, 0.3261], ["O", 0.8889, 0.3836, 0.3487], ["O", 0.0261, 0.4999, 0.1592], ["O", 0.4937, 0.3201, 0.7296], ["O", 0.6475, 0.2941, 0.2841], ["O", 0.0887, 0.2822, 0.0936], ["O", 0.0356, 0.1108, 0.5132], ["O", 0.1064, 0.7175, 0.2312]]}, "run_times": ["r²SCAN and HSE06 on the channel's crystal in our DFT code (4 atoms): 11 s on 16 vCPUs (Intel Xeon).", "melt, quench and vibrations of the glass with PET-MAD, 6 runs (97 atoms): 2,061 to 2,220 s each on 4 vCPUs (AMD EPYC).", "r²SCAN relaxation of the glass in our DFT code, 6 runs (97 atoms): 237 to 556 s each on 16 vCPUs (AMD EPYC, Intel Xeon).", "levels of the glass in our DFT code, once with HSE06 and twice with dielectric-dependent PBE0, 6 runs (97 atoms): 220 to 418 s each on 16 vCPUs (AMD EPYC, Intel Xeon).", "melt and quench of the insulator on the channel with PET-MAD, 10 runs (281 atoms): 692 to 2,181 s each on 16 vCPUs (AMD EPYC, Intel Xeon).", "r²SCAN relaxation of the stack in our DFT code, 10 runs (371 atoms): 434 to 708 s each on 16 vCPUs (AMD EPYC, Intel Xeon)."]}